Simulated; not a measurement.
{"formula": "NbMoSi", "space_group": "Pnma", "property": "Bader charges", "method": {"name": "r²SCAN, with Bader's analysis of the density", "program": "our DFT code", "known_error": "In our tests on over 100 crystals, our DFT code's and VASP's mean charges of an element differed by 0.01 e in the median, and by about 0.3 e at most, in perchlorates, where our DFT code's match a calculation with all the electrons."}, "notes": ["A Bader charge is not an oxidation state: in a salt it's usually smaller, and in an alloy it also counts how the atoms share the space.", "Our own script averages the atoms' charges, and gives any maximum of the density on a bond between two like atoms of a non-metal or metalloid to those atoms.", "Electrons between the atoms, as in an electride, count as an atom's unless the density has a maximum there."], "values": {"mean_charges_e": {"Nb": 0.97, "Mo": 0.01, "Si": -0.98}, "mean_basin_volumes_Å3": {"Nb": 14.6, "Mo": 16.0, "Si": 15.8}}, "structure": {"cell": {"a": 6.788, "b": 3.393, "c": 8.066}, "sites": [["Nb", "4c", 0.0389, 0.25, 0.1635], ["Mo", "4c", 0.137, 0.25, 0.5627], ["Si", "4c", 0.2555, 0.25, 0.8593]], "relaxed_in": "r²SCAN", "starting_structure": "a calculated one from the Open Quantum Materials Database"}, "ground_state": {"method": "r²SCAN", "program": "our DFT code", "energy_above_hull_meV_per_atom": 56, "magnetic_order": "none"}, "notes_on_the_results": {"notes": ["The remaining notes are on the crystal's structure and ground state.", "The crystal lies 56 meV per atom above another structure of this formula, one from OQMD in space group P-62m."]}, "run_times": {"this_property": ["Our DFT code, r²SCAN single point with Bader charges (12 atoms, 480 k-points): 98 s on 4 vCPUs (Intel Xeon)."]}}